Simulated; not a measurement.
{"formula": "BaO", "space_group": "Fm-3m", "property": "the gap in a hybrid made for molecules, with unscreened exchange at long range", "method": {"name": "a long-range corrected hybrid, starting from the crystal as relaxed in r²SCAN", "program": "dft", "settings": {"hybrid": "LC-wPBE"}, "run_in": "LC-ωPBE", "as_run": ["The DFT code calculated the crystal as relaxed in r²SCAN, with no atom moved, in LC-ωPBE, which has no exact exchange at short range and 100% at long range, on PBE."], "in_general": "CAM-B3LYP (Yanai et al., 2004) and LC-ωPBE (Vydrov and Scuseria, 2006) lack a crystal's screening. Spin–orbit coupling and zero-point motion are left out. Allowing for those, in our tests CAM-B3LYP's gaps were 1 to 3 eV too wide in semiconductors and main-group oxides, and LC-ωPBE's 4 to 5, reaching 5 and 7 with partly filled d shells. CAM-B3LYP was within about 1 eV in alkali halides and alkaline-earth fluorides. The DFT code gives the levels and the moments. Our own scripts find the band edges, taking levels between the k-mesh's points from a like hybrid of shorter range."}, "notes": ["The DFT code calculated the crystal as relaxed in r²SCAN, with no atom moved, in LC-ωPBE, which has no exact exchange at short range and 100% at long range, on PBE."], "values": {"band_gap_by_LC-ωPBE_in_eV": 8.55}, "structure": {"cell": {"a": 5.544}, "sites": [["Ba", "4a", 0, 0, 0], ["O", "4b", 0.5, 0.5, 0.5]], "relaxed_in": "r²SCAN", "starting_structure": "a measured one from the Crystallography Open Database"}, "notes_on_the_results": {"notes": ["Band gap (LC-ωPBE): 8.55 eV, direct, at X. r²SCAN's own gap is 2.38 eV, and direct."]}, "run_times": {"this_calculation": ["LC-ωPBE single point (2 atoms, 6×6×6 k-mesh): 4 s on 16 vCPUs (Intel Xeon).", "The DFT code, double-range-separated hybrid single point with band energies (2 atoms, 6×6×6 k-mesh, bands at 1 k-point): 9 s on 16 vCPUs (AMD EPYC).", "Together these used 3.5 vCPU-minutes."]}}